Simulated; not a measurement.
{"formula": "PbY2O2", "space_group": "I4/mmm", "property": "orbital make-up of the electronic states", "method": {"name": "r²SCAN, with Löwdin's projections of the states", "program": "our DFT code", "known_error": "In our tests on 61 crystals, our DFT code and VASP agreed within 0.05 eV on a centre and 1 point on a share nine times in ten, but another choice of orbitals often changes a share by 10 to 60% of itself, and typically moves a centre by 0.1 eV, or by 0.3 for an early metal's d and 0.7 for a metal's p."}, "notes": ["Our DFT code projects the states on free atoms' orbitals, made orthogonal by Löwdin's method, and our own script averages over energy, so counts and shares are approximate.", "A shell's centre is the mean energy of the middle 80% of its filled states, over all its element's atoms, and its marks are the means around their 10% and 90% points. Its count includes its share of the bonds, so a formally empty shell has one too.", "What a shell has below the lowest energy that is counted, as in the 2s bands of N, O and F, is left out, so its count can be short.", "Energies are from the Fermi level, and states are counted down to −12 eV, or −17 for Pb 6s. A shell may have gaps between its marks, so its centre is a mean and needn't be a level. Weight in a distant band can pull a mark far out, and the centre too.", "Densities of states are of both spins, and are converged to about 5%, except beside narrow peaks and in dips. Those at the Fermi level are averaged over about 0.1 eV, so beside a steep edge they take in its tail.", "The rest of the states lies in shells that aren't named, such as most elements' outer s, or in no orbital, as between the atoms. Most metals' empty p shells aren't projected on, so their neighbours' counts and shares take in part of that weight.", "The d shell of Y is wide enough to take in part of the neighbours' states, so its weight in the filled states and at the Fermi level can be too high.", "These states are calculated without spin–orbit coupling, which would split Pb 6p."], "values": {"filled_shells": {"Pb 6s": {"electrons_per_atom": 1.7, "centre_eV": -8.08, "lower_mark_eV": -8.9, "upper_mark_eV": -6.0}, "Pb 6p": {"electrons_per_atom": 2.9, "centre_eV": -1.19, "lower_mark_eV": -3.1, "upper_mark_eV": -0.3}, "Y 4d": {"electrons_per_atom": 1.4, "centre_eV": -4.16, "lower_mark_eV": -6.3, "upper_mark_eV": -0.6}, "O 2p": {"electrons_per_atom": 4.9, "centre_eV": -4.57, "lower_mark_eV": -5.6, "upper_mark_eV": -3.3}}, "states_at_the_fermi_level_per_eV_per_atom": 0.24, "mean_states_per_eV_per_atom_in_ranges_from_the_fermi_level": {"−1.5 to 0 eV": 0.39, "−0.3 to 0 eV": 0.26, "0 to 0.3 eV": 0.19, "0 to 1.5 eV": 0.12}, "shares_at_the_fermi_level_percent": {"Pb 6p": 62, "Y 4d": 26, "O 2p": 6, "Pb 6s": 3, "the rest": 4}, "states_at_the_fermi_level_per_eV_per_atom_of_its_element": {"Pb 6s": 0.04, "Pb 6p": 0.73, "Y 4d": 0.15, "O 2p": 0.033}}, "structure": {"cell": {"a": 3.822, "c": 14.132}, "sites": [["Pb", "2a", 0, 0, 0], ["Y", "4e", 0, 0, 0.329], ["O", "4d", 0, 0.5, 0.25]], "relaxed_in": "r²SCAN", "starting_structure": "a calculated one, made by putting other elements into a structure from the Materials Project or the Crystallography Open Database and relaxing it with the learned potential PET-OMat"}, "ground_state": {"method": "r²SCAN", "program": "our DFT code", "energy_above_hull_meV_per_atom": 0, "magnetic_order": "none"}, "notes_on_the_results": {"notes": ["Within 1.5 eV of the Fermi level the density of states, per eV and atom and averaged over about 0.1 eV, is highest (0.76) at −0.80 eV. It stays above half of that from −1.03 to −0.48 eV. Within 1.5 eV of the Fermi level it is lowest (0.11) at +1.10 eV."]}, "run_times": {"this_property": ["Our DFT code, r²SCAN single point with density of states (5 atoms, 10×10×10 k-mesh, 18×18×18 k-mesh for the density of states): 16 s on 16 vCPUs (Intel Xeon)."]}}